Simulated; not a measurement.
{"title": "The residual resistivity of Ni2Al3 (D513) with O between the sites (begun near sites of Ni, with those atoms pushed between the sites instead), 12.0 for each 100 of all its sites", "composition, at.%": {"Al": 53.6, "Ni": 35.7, "O": 10.7}, "the perfect crystal": "Ni2Al3 (D513), P-3m1 (164)", "series": ["The residual resistivity of Ni2Al3 (D513) with O between the sites (begun near sites of Ni, with those atoms pushed between the sites instead)", "The residual resistivity of Ni2Al3 (D513) with defects, about 12 for each 100 of all the crystal's sites", "The residual resistivity of conductors with O between the sites, about 12 for each 100 of all the crystal's sites"], "method": "The Kubo–Greenwood formula, summed by our own script on the levels and velocities of plane-wave PAW DFT in VASP 6.6.1, in r²SCAN, PBEsol and LDA, all on structures that PBEsol relaxed at 520 eV on 2×2×2 k-points. Each method has one self-consistent run on each cell, on 8 other inequivalent k-points, at 400 eV, with a Gaussian smearing of 0.1 eV and the PBE PAW datasets O, Al and Ni. These cells have no spin, since PBEsol, begun with parallel moments, had kept none over 0.15 μB by the end of its relaxation, though its iterations can lose weak ones. A periodic cell conducts perfectly by itself, so each one's conductivity, as a mean over directions, was summed with an added scattering rate η of 0.1 to 0.5 eV (a Lorentzian's half width), and fitted to 1/(ρ + aη) + cη. The result is the cells' mean ρ, and the extrapolation is our own. The atoms are at rest, so it leaves out phonons, as well as grain boundaries, surfaces, spin–orbit coupling and localisation beyond the cell.", "structures found by": "Three supercells of different shapes each had 120 Al and 80 Ni sites. In each, 24 O atoms were put at random, but at least 2.45 Å apart, on images of one place. That is the lowest form that we know for a lone one in r²SCAN, in which it has pushed one Ni atom out of its site, as the learned potential PET-MAD then relaxed it. Each guest's neighbours began displaced as the lone one's are, some by over 0.6 Å. Each cell was shaken and relaxed on PET-MAD, and PBEsol then relaxed its atoms and its cell. The disorder is frozen in, and wasn't annealed. We didn't calculate whether the crystal would hold so much, or would hold it in this form, so a real film may instead have other defects, clusters or a second phase.", "our tests": "We compared about 680 of our results with about 3 defects for each 100 sites, in PBEsol, with the dilute limit by another method and program, which they needn't match exactly. In hosts with ample carriers, about 530 defects with no spin gave a median of 0.99 times that limit, with four fifths between 0.78 and 1.22 times, and all between 0.3 and 2.5. Another 70 weak scatterers, whose limit is under 5 µΩ·cm, gave 0.8 to 2.3 times, and 34 that were run with spin 0.2 to 1.9. In semimetals and other hosts with few carriers, 46 gave 0.1 to 3.3 times. That leaves out the cases that we call unresolved and ten whose guests lay in another place, and no larger amount was compared. The functionals share these errors, so their spread is no bound on them.", "lab check": "This method narrowly passed its lab check on crystals. r²SCAN (or PBEsol, for three with moments) was off by a factor of 1.32 on average, where our limit for passing is 1.35, against the measured residual resistivities of 21 crystals with 2 to 26% of vacancies or solutes. It gave 0.6 to 1.3 times the measured value, but 3.5 times for one nitride whose perfect crystal is unstable. It put in the right order all ten pairs that differ only in amount, and whose measured values differ by over 20%. None had interstitials or exchanged atoms, and none was of NiAl, TiN, Ru, Mo, Rh or Ir.", "doubts": ["Some of these results are doubtful; see the notes after them."], "results": {"r²SCAN": {"the residual resistivity, in µΩ·cm": 162, "the same from each cell alone, µΩ·cm": [170, 160, 157], "the same from η of 0.2 to 0.6 eV, µΩ·cm": 164, "the same for the perfect crystal, which should give zero, µΩ·cm": 0.9, "states at the Fermi level, per eV and atom": 0.3, "the perfect crystal's states there": 0.25}, "PBEsol": {"the residual resistivity, in µΩ·cm": 150, "the same from each cell alone, µΩ·cm": [159, 146, 145], "the same from η of 0.2 to 0.6 eV, µΩ·cm": 151, "the same for the perfect crystal, which should give zero, µΩ·cm": 1.0, "states at the Fermi level, per eV and atom": 0.32, "the perfect crystal's states there": 0.28}, "LDA": {"the residual resistivity, in µΩ·cm": 148, "the same from each cell alone, µΩ·cm": [157, 143, 143], "the same from η of 0.2 to 0.6 eV, µΩ·cm": 149, "the same for the perfect crystal, which should give zero, µΩ·cm": 1.0, "states at the Fermi level, per eV and atom": 0.32, "the perfect crystal's states there": 0.28}}, "the methods' range, as % of their mean": 9, "the resistivity over the number of defects for each 100 of all the sites, µΩ·cm": {"r²SCAN": 14, "PBEsol": 12, "LDA": 12}, "each element's rough share of the states at the Fermi level within the atoms' spheres, in r²SCAN, %": {"Al": 13, "Ni": 83, "O": 4}, "cells with as many guests that began elsewhere (each has its own random arrangements)": {"begun at the place that a learned potential chose": {"r²SCAN": {"their mean energy over these cells', eV for each guest": 0.8, "the residual resistivity, in µΩ·cm": 195}, "PBEsol": {"their mean energy over these cells', eV for each guest": 0.79, "the residual resistivity, in µΩ·cm": 181}, "LDA": {"their mean energy over these cells', eV for each guest": 0.79, "the residual resistivity, in µΩ·cm": 180}}, "begun at the place that a DFT search chose": {"r²SCAN": {"their mean energy over these cells', eV for each guest": 0.58, "the residual resistivity, in µΩ·cm": 141}, "PBEsol": {"their mean energy over these cells', eV for each guest": 0.58, "the residual resistivity, in µΩ·cm": 138}, "LDA": {"their mean energy over these cells', eV for each guest": 0.57, "the residual resistivity, in µΩ·cm": 137}}}, "the relaxed cells, in PBEsol": {"density, g/cm³": 4.99, "the perfect crystal's density, g/cm³": 4.89, "swelling over the perfect crystal with as many sites, % by volume (unsure by 0.5 points or more)": 2.7, "a guest's mean number of host atoms within 1.25 times its distance from the second nearest": {"Al": 3.6, "Ni": 0.1}, "the largest principal strain of any cell against the perfect crystal, at equal volumes, % (unsure by up to 2 points)": 1.2, "rms move of the atoms from their sites, Å": 1.05, "shortest and typical distance from an atom of the first element to the nearest of the second, Å": {"O–O": [2.39, 2.88], "O–Ni": [1.97, 3.14], "O–Al": [1.7, 1.85], "Ni–Ni": [2.48, 2.71], "Ni–Al": [2.28, 2.41], "Al–Al": [2.58, 2.71]}}, "the first cell": {"vectors, Å": [[-5.974, 10.474, 4.843], [12.009, 7.022, -0.011], [-2.041, 3.602, -14.828]], "atoms, Å": [["O", -0.62, 10.92, -1.83], ["O", 3.91, 8.24, -3.15], ["O", 6.78, 10.06, 1.62], ["O", 3.83, 15.44, -8.42], ["O", -0.97, 4.17, -11.53], ["O", 2.98, 14.58, -1.79], ["O", 10.73, 7.62, -1.68], ["O", 4.47, 8.35, -13.24], ["O", -3.12, 11.07, -11.31], ["O", -3.88, 8.38, -3.38], ["O", 8.86, 10.05, -8.2], ["O", -4.82, 10.06, 1.37], ["O", -0.85, 9.89, -8.42], ["O", -3.3, 10.03, -8.65], ["O", 2.62, 8.77, -5.1], ["O", 6.53, 7.55, -11.36], ["O", 3.82, 10.77, 2.78], ["O", 0.92, 6.35, 1.65], ["O", -1.9, 16.41, -6.63], ["O", 8.03, 5.97, -1.33], ["O", -3.3, 10.77, -1.69], ["O", 1.07, 9.87, -3.4], ["O", 6.04, 9.52, -8.86], ["O", 4.43, 8.36, 1.52], ["Al", 11.9, 7.08, -0.1], ["Al", -1.96, 5.74, -11.54], ["Al", -0.09, 4.69, -13.12], ["Al", -2.05, 3.61, -9.78], ["Al", -2.07, 5.8, -6.64], ["Al", -0.12, 4.68, -8.28], ["Al", 9.89, 10.56, -5.07], ["Al", -2.06, 5.87, -1.75], ["Al", 0.02, 4.64, -3.28], ["Al", 9.91, 10.49, -0.05], ["Al", -3.98, 9.49, -11.62], ["Al", 0.04, 4.72, 1.6], ["Al", -4.06, 7.28, -9.87], ["Al", -3.98, 9.48, -6.77], ["Al", -2.04, 8.41, -8.33], ["Al", -4.01, 7.19, -4.89], ["Al", -3.99, 9.11, -1.71], ["Al", -1.98, 8.13, -3.37], ["Al", -3.98, 7.1, -0.1], ["Al", -3.96, 9.36, 3.11], ["Al", -2.05, 8.17, 1.61], ["Al", 5.87, 17.59, -9.92], ["Al", -6.07, 13.01, -6.63], ["Al", -4.0, 11.72, -8.34], ["Al", -5.96, 10.51, -4.96], ["Al", -0.11, 2.37, -6.6], ["Al", -3.98, 11.65, -3.2], ["Al", -5.99, 10.56, -0.02], ["Al", -0.12, 2.24, -1.68], ["Al", -4.08, 11.78, 1.65], ["Al", 1.95, 3.43, -4.93], ["Al", 2.09, 5.83, -1.58], ["Al", 3.86, 4.68, -3.22], ["Al", 2.01, 3.56, -0.13], ["Al", -0.16, 9.41, -11.53], ["Al", 1.89, 8.28, -13.25], ["Al", -0.01, 7.07, -9.89], ["Al", -0.04, 9.4, -6.8], ["Al", 2.0, 8.26, -8.22], ["Al", -0.02, 6.99, -4.97], ["Al", 0.15, 9.29, -1.8], ["Al", 2.04, 8.21, -3.33], ["Al", 0.05, 6.88, 0.06], ["Al", -2.17, 12.73, -11.54], ["Al", 1.89, 7.97, 1.66], ["Al", -1.96, 10.5, -9.92], ["Al", -2.0, 12.89, -6.69], ["Al", -0.07, 11.62, -8.32], ["Al", -2.01, 10.5, -5.19], ["Al", -2.02, 12.99, -1.74], ["Al", -0.04, 11.6, -3.4], ["Al", -1.87, 10.6, -0.45], ["Al", -2.0, 12.82, 3.2], ["Al", 0.01, 11.72, 1.5], ["Al", -4.0, 14.06, -10.06], ["Al", 2.06, 5.87, -11.52], ["Al", -1.98, 15.34, -8.25], ["Al", -4.01, 14.13, -5.09], ["Al", 1.96, 5.91, -6.56], ["Al", -2.03, 15.15, -3.42], ["Al", 4.03, 7.17, -14.65], ["Al", 4.02, 9.33, -11.7], ["Al", 6.27, 8.18, -13.04], ["Al", 3.93, 6.98, -9.9], ["Al", 3.85, 9.28, -6.51], ["Al", 5.93, 7.99, -8.13], ["Al", 3.88, 7.16, -4.84], ["Al", 4.0, 9.25, -1.57], ["Al", 5.85, 8.18, -3.28], ["Al", 4.06, 7.09, 0.03], ["Al", 2.06, 12.72, -11.6], ["Al", 6.25, 8.27, 1.53], ["Al", 2.05, 10.43, -9.79], ["Al", 2.08, 12.96, -6.7], ["Al", 4.02, 11.8, -8.28], ["Al", 1.94, 10.49, -4.95], ["Al", 2.02, 12.94, -1.75], ["Al", 3.98, 11.85, -3.31], ["Al", 2.1, 10.43, -0.02], ["Al", 2.02, 12.96, 3.19], ["Al", 4.07, 11.87, 1.46], ["Al", 0.13, 14.09, -10.06], ["Al", -0.04, 16.3, -6.67], ["Al", 2.01, 15.19, -8.3], ["Al", -0.09, 14.03, -5.08], ["Al", 6.03, 5.73, -6.52], ["Al", 2.06, 15.13, -3.33], ["Al", 0.0, 13.93, -0.16], ["Al", 6.13, 5.96, -1.69], ["Al", 1.98, 15.19, 1.46], ["Al", 7.94, 6.97, -4.86], ["Al", 8.0, 9.45, -1.68], ["Al", 9.96, 8.19, -3.3], ["Al", 8.08, 7.23, 0.01], ["Al", 5.92, 13.08, -11.68], ["Al", 8.07, 11.88, -13.24], ["Al", 6.03, 10.75, -10.07], ["Al", 5.87, 13.01, -6.72], ["Al", 7.99, 11.73, -8.22], ["Al", 5.89, 10.51, -4.87], ["Al", 6.01, 13.02, -1.81], ["Al", 7.95, 11.81, -3.34], ["Al", 6.04, 10.59, -0.03], ["Al", 5.98, 12.89, 3.22], ["Al", 7.91, 11.64, 1.56], ["Al", 3.97, 14.13, -9.89], ["Al", 3.93, 16.35, -6.72], ["Al", 5.84, 15.35, -8.34], ["Al", 3.97, 14.11, -5.05], ["Al", 3.87, 16.26, -1.76], ["Al", 6.0, 15.25, -3.4], ["Al", 3.95, 14.07, -0.26], ["Al", 3.91, 16.38, 3.17], ["Al", 6.12, 15.4, 1.54], ["Al", 1.91, 17.61, -10.05], ["Al", 8.24, 9.7, -11.56], ["Al", 3.95, 18.82, -8.3], ["Al", 1.87, 17.61, -5.23], ["Al", 7.96, 9.44, -6.62], ["Al", 3.83, 18.87, -3.44], ["Ni", 0.07, 2.47, 0.8], ["Ni", -3.96, 14.01, -7.63], ["Ni", -2.11, 6.05, -9.07], ["Ni", -0.02, 4.66, -5.76], ["Ni", -2.0, 5.83, -4.23], ["Ni", -0.13, 4.61, -0.87], ["Ni", -2.1, 5.8, 0.71], ["Ni", -1.99, 8.01, -10.82], ["Ni", 7.97, 14.1, -7.38], ["Ni", -1.93, 8.15, -5.87], ["Ni", 5.74, 17.56, -2.55], ["Ni", -1.8, 8.1, -0.83], ["Ni", 7.96, 13.97, 2.38], ["Ni", -1.89, 10.53, 2.27], ["Ni", -5.96, 12.86, -9.21], ["Ni", -4.05, 11.8, -5.81], ["Ni", -5.98, 12.76, -4.17], ["Ni", 1.9, 3.57, -7.45], ["Ni", -0.15, 2.43, -4.19], ["Ni", -4.01, 11.64, 4.13], ["Ni", 1.9, 5.83, -4.13], ["Ni", 4.14, 4.68, -0.79], ["Ni", -0.02, 7.05, -12.38], ["Ni", 1.97, 8.22, -10.76], ["Ni", -0.07, 6.96, -7.41], ["Ni", 3.99, 6.92, -7.42], ["Ni", 0.1, 6.94, -2.43], ["Ni", 1.92, 8.18, -0.75], ["Ni", -0.01, 9.32, 0.77], ["Ni", 0.01, 11.82, -10.76], ["Ni", -1.92, 13.05, -9.13], ["Ni", 0.06, 11.75, -5.88], ["Ni", -2.05, 12.79, -4.22], ["Ni", -0.02, 13.95, -2.7], ["Ni", -2.02, 12.79, 0.72], ["Ni", -1.95, 15.27, -10.77], ["Ni", 1.88, 5.91, -14.01], ["Ni", 0.05, 14.0, -7.58], ["Ni", 1.9, 5.95, -8.98], ["Ni", 3.92, 4.83, -5.63], ["Ni", 1.9, 10.37, -12.12], ["Ni", 6.13, 10.72, -12.38], ["Ni", 2.04, 10.67, -7.41], ["Ni", 5.99, 8.11, -5.75], ["Ni", 5.98, 10.6, -2.42], ["Ni", 6.1, 8.27, -0.91], ["Ni", 1.79, 10.4, 2.36], ["Ni", 4.03, 11.69, -10.73], ["Ni", 1.96, 12.77, -9.16], ["Ni", 3.95, 11.71, -5.77], ["Ni", 1.94, 12.83, -4.28], ["Ni", 4.01, 11.64, -0.89], ["Ni", 2.02, 12.79, 0.74], ["Ni", 4.06, 14.13, 2.23], ["Ni", 0.08, 16.27, -9.24], ["Ni", 1.91, 15.2, -5.75], ["Ni", 0.07, 16.26, -4.08], ["Ni", 1.99, 17.52, -2.58], ["Ni", 5.92, 5.82, -4.14], ["Ni", -0.06, 14.07, 2.35], ["Ni", 7.96, 9.41, -4.12], ["Ni", 9.97, 10.59, -2.59], ["Ni", -3.99, 7.18, -12.37], ["Ni", 7.96, 11.98, -10.7], ["Ni", 6.04, 13.0, -9.19], ["Ni", 7.83, 11.83, -5.76], ["Ni", 5.95, 12.94, -4.28], ["Ni", 7.96, 11.8, -0.9], ["Ni", 6.0, 13.05, 0.66], ["Ni", 5.99, 15.37, -10.82], ["Ni", 5.92, 17.72, -7.39], ["Ni", 6.0, 15.3, -5.91], ["Ni", 3.9, 16.51, -4.27], ["Ni", 5.95, 15.33, -0.91], ["Ni", 4.02, 16.32, 0.68], ["Ni", 3.89, 18.79, -10.75], ["Ni", 8.0, 9.51, -13.93], ["Ni", 3.99, 18.69, -5.85], ["Ni", 5.88, 10.64, -7.21], ["Ni", 9.9, 8.12, -5.73]]}, "notes_on_the_results": {"doubts": ["A relaxation stopped early, with forces of up to 0.38 eV/Å and pressures of up to 0.4 GPa."]}, "run_times": ["relaxations with the learned potential PET-MAD, and not DFT, 5 runs (91 to 224 atoms): 14 to 160 s each on 4 vCPUs (AMD EPYC, Intel Xeon).", "PBEsol test for moments, in VASP, 4 runs (200 to 224 atoms): 869 to 1,895 s each on 32 vCPUs (AMD EPYC, Intel Xeon).", "PBEsol relaxation, in VASP, 12 runs (200 to 224 atoms): 1,432 to 8,114 s each on 32 vCPUs (AMD EPYC, Intel Xeon).", "r²SCAN single point with optical matrix elements, in VASP, 6 runs (200 to 224 atoms): 2,113 to 4,031 s each on 32 vCPUs (AMD EPYC, Intel Xeon).", "PBEsol single point with optical matrix elements, in VASP, 6 runs (200 to 224 atoms): 1,260 to 2,743 s each on 32 vCPUs (AMD EPYC, Intel Xeon).", "LDA single point with optical matrix elements, in VASP, 6 runs (200 to 224 atoms): 1,073 to 1,976 s each on 32 vCPUs (AMD EPYC, Intel Xeon)."]}